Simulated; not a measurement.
{"material": "MoN on AlGaAs₂(001)", "family": "semiconductors under one contact", "design": {"semiconductor": "AlGaAs2", "face": "(001)", "contact": "MoN"}, "name": "MoN on AlGaAs₂(001)", "semiconductor": "AlGaAs2", "semiconductor_face": "(001)", "contact": "MoN", "contact_structure": "rock salt", "contact_space_group": "Fm-3m", "spin": "none, so any magnetic order is left out", "terminating_element": null, "segregated_element": null, "method": "Periodic cells of alternating semiconductor and contact, each with two interfaces and its own orientation of the contact, which takes the strain. The learned potential PET-MAD chose each cell's endings and arrangement. Our DFT code then relaxed all but the semiconductor's middle in r²SCAN (PAW, 480 eV). A barrier joins r²SCAN's Fermi level to the bulk's HSE06 band edges through the electrostatic potential in that middle, with spin–orbit coupling in the valence edge. It and the interface energy are means of the cell's two interfaces. The interface energy is against the bulk semiconductor and a bulk supercell of the strained contact that is free to distort, at the chemical potentials given, which are in the middle of any range that is left free, and against the pure element for any added atoms. That supercell has the area in which the cell was searched, and is at least 8 Å thick. The interface energy with no reservoir has each cell at the potentials that favour it least, of those that the two crystals allow with the difference between the two mixed elements held as given. A relaxation has settled once its forces are under 0.12 eV/Å and the next step promises under 0.03 eV, or once they are under 0.35 eV/Å and two steps have gained under 0.03 eV.", "check_against_measurements": {"summary": "The calculated electron barriers were compared with 84 published values, for cleanly laid metals and a few silicides on 16 semiconductors, and their difference between two semiconductors under one contact was 0.42 eV off (root mean square), or 0.38 eV without two partly finished cases. Diamond, SiC, GaN and ZnO were then set aside, as their barriers had been 0.6 to 1.2 eV off in separate checks of changing the contact, and on the other eleven it was 0.30 eV off, against 0.58 eV for predicting none, with barriers that were 0.16 eV too low on average, and nearly 0.4 eV on ZnS, ZnTe and CdTe. The difference between two contacts on one III–V crystal was worse than predicting none, and so was that between two nitrides or other such compounds on Si or Ge. On Ge, counting a later comparison, six of the seven contacts that were calculated under 0.35 eV measure 0.49 to 0.60. The ordered alloys, InAs, GaSb, AlSb, AlP, BP, BAs, BeTe, CdSe, the polar faces of CdS, compound contacts on any of these but Si and Ge, hole barriers, interface energies and the effect of changing the face are unchecked.", "properties": {"electron barrier": {"bar": "missed, with an error in a change of 0.42 eV, against a bar of 0.40 and 1.50 for predicting no change, once two partly finished cases are counted", "least_change_taken_as_resolved": "0.45 eV"}}, "failed": {"a barrier's change between two contacts on one III–V crystal": "an error in a change of 0.22 eV, against a bar of 0.40 and 0.17 for predicting no change", "a barrier's change between two nitrides or other such compounds on Si or Ge": "an error in a change of 0.36 eV, against a bar of 0.40 and 0.26 for predicting no change"}}, "notes": ["arsenic's chemical potential is against its layers as r²SCAN relaxed them, which lie much further apart than in grey arsenic", "every interface is clean and at 0 K; the search lets the outer 3 to 4 Å of each crystal mix, which for a reactive metal can take up most or all of the contact, as that may be only 11 Å thick", "the search is short and can miss the lowest arrangement, and the barriers have no image lowering or band bending", "the k-mesh is shifted to leave out the zone's centre, so states at a band's very edge aren't sampled; a negative barrier means that the Fermi level lies in the band, and its size is rough", "VASP supplied the band edges' small steps from the k-mesh to the true extrema, and the spin–orbit shift", "the two mixed elements' chemical potentials differ as the energies of formation of AlAs and GaAs do, or as nearly as the contact allows", "AlGaAs₂ is an ordered crystal, which stands for the alloy with equal parts", "a parent compound's calculated gap is 0.2 to 0.4 eV too narrow, so this crystal's is probably narrower than the real alloy's"], "caution": "Some of these results are doubtful; see the notes after them.", "electron_barrier_eV": 1.39, "hole_barrier_eV": 0.35, "hse06_band_gap_eV": 1.74, "interface_energy_J_per_m2": -0.2, "interface_energy_with_no_reservoir_J_per_m2": 0.19, "values_are": "means over the cells", "cells_without_a_result": 0, "barrier_standard_error_eV": 0.14, "barrier_standard_error_is": "from the 0.14 eV by which such a contact's cells usually scatter", "chemical_potentials_against_the_elements_eV": {"Al": -0.79, "Ga": -0.45, "As": -0.45, "Mo": -0.08, "N": -0.08}, "cells": [{"contact_face": "(111)", "contact_strains_percent": [3.2, -3.6], "area_angstrom2": 96.7, "formula": "Al32As48Ga24Mo60N73", "electron_barrier_eV": 1.39, "hole_barrier_eV": 0.35, "interface_energy_J_per_m2": -0.2, "k_mesh": [4, 4, 1], "largest_force_eV_per_angstrom": 0.115, "relaxation_settled": true, "thickest_mixed_layer_angstrom": 1.8, "contact_atoms": 133, "contact_atoms_over_3.6_angstrom_from_the_semiconductors": 80, "structure_from_the_learned_potential": {"lattice_angstrom": [[4.015, 8.029, 0.0], [-8.029, 8.029, 0.0], [-1.347, -4.651, 38.348]], "species": ["N", "N", "N", "N", "N", "N", "N", "N", "N", "N", "N", "N", "Mo", "Mo", "Mo", "Mo", "Mo", "Mo", "Mo", "Mo", "Mo", "Mo", "Mo", "Mo", "N", "N", "N", "N", "N", "N", "N", "N", "N", "N", "N", "N", "Al", "Al", "Al", "Al", "Al", "Al", "Al", "As", "As", "N", "As", "As", "As", "As", "Ga", "Ga", "Ga", "Ga", "Ga", "Ga", "As", "As", "As", "As", "As", "As", "Al", "Al", "Al", "Al", "Al", "Al", "As", "As", "As", "As", "As", "As", "Ga", "Ga", "Ga", "Ga", "Ga", "Ga", "As", "As", "As", "As", "As", "As", "Al", "Al", "Al", "Al", "Al", "Al", "As", "As", "As", "As", "As", "As", "Ga", "Ga", "Ga", "Ga", "Ga", "Ga", "As", "As", "As", "As", "As", "As", "Al", "Al", "Al", "Al", "Al", "Al", "As", "As", "As", "As", "As", "As", "Ga", "Ga", "Ga", "Ga", "Ga", "Ga", "As", "As", "As", "As", "As", "As", "Al", "Al", "Al", "Al", "Al", "Al", "Al", "N", "N", "N", "N", "N", "N", "N", "N", "N", "N", "N", "N", "Mo", "Mo", "Mo", "Mo", "Mo", "Mo", "Mo", "Mo", "Mo", "Mo", "Mo", "Mo", "N", "N", "N", "N", "N", "N", "N", "N", "N", "N", "N", "N", "Mo", "Mo", "Mo", "Mo", "Mo", "Mo", "Mo", "Mo", "Mo", "Mo", "Mo", "Mo", "N", "N", "N", "N", "N", "N", "N", "N", "N", "N", "N", "N", "Mo", "Mo", "Mo", "Mo", "Mo", "Mo", "Mo", "Mo", "Mo", "Mo", "Mo", "Mo", "N", "N", "N", "N", "N", "N", "N", "N", "N", "N", "N", "N", "Mo", "Mo", "Mo", "Mo", "Mo", "Mo", "Mo", "Mo", "Mo", "Mo", "Mo", "Mo"], "cartesian_positions_angstrom": [[-6.398, 8.677, -14.032], [-5.196, 11.542, -14.175], [-3.655, 14.04, -13.964], [-3.551, 8.965, -13.989], [-3.263, 3.67, -13.954], [-0.249, 3.764, -13.995], [2.336, 9.159, -13.976], [-0.554, 9.002, -13.942], [1.0, 6.439, -14.0], [-2.142, 11.57, -13.931], [-1.908, 6.349, -13.947], [-4.782, 6.272, -13.892], [0.137, 1.723, -12.824], [2.809, 7.039, -12.817], [1.466, 4.311, -12.719], [-2.058, 9.716, -12.564], [-6.581, 7.246, -12.572], [-5.212, 9.929, -12.745], [0.758, 10.058, -12.577], [-1.88, 4.428, -12.536], [-0.571, 7.376, -12.565], [-3.342, 7.348, -12.506], [-3.894, 12.522, -12.59], [-0.52, 12.472, -12.408], [-3.646, 10.735, -11.752], [-2.264, 13.446, -11.511], [3.931, 8.133, -11.564], [-3.125, 5.561, -11.396], [2.62, 5.436, -11.51], [-0.132, 5.206, -11.467], [-1.479, 2.651, -11.469], [1.2, 7.959, -11.459], [-0.833, 10.812, -11.328], [-6.621, 10.698, -11.384], [-5.07, 8.186, -11.465], [-1.95, 8.151, -11.036], [1.196, 6.274, -10.51], [-0.097, 3.563, -10.481], [2.462, 9.014, -10.5], [-2.296, 6.542, -9.953], [-6.255, 5.916, -9.753], [-5.689, 9.439, -10.119], [-1.613, 9.752, -9.874], [-4.347, 14.04, -8.591], [0.207, 1.3, -8.775], [0.063, 3.15, -8.738], [-3.822, 10.029, -8.617], [0.4, 9.974, -8.556], [-4.186, 6.103, -8.456], [-0.23, 6.296, -8.513], [-4.027, 12.05, -7.172], [0.043, 11.986, -7.172], [-0.021, 4.217, -7.205], [-4.022, 8.115, -7.072], [-0.004, 8.176, -7.036], [-4.013, 15.814, -6.937], [-1.998, 12.035, -5.718], [-5.997, 8.031, -5.616], [1.985, 4.015, -5.721], [1.992, 8.02, -5.607], [-1.987, 4.025, -5.693], [-2.02, 8.044, -5.638], [-2.007, 10.037, -4.256], [-6.022, 6.022, -4.256], [-6.022, 10.037, -4.256], [2.007, 6.022, -4.256], [2.007, 10.037, -4.256], [-2.007, 6.022, -4.256], [0.0, 10.037, -2.844], [-4.015, 6.022, -2.844], [-4.015, 10.037, -2.844], [-4.015, 14.051, -2.844], [0.0, 2.007, -2.844], [0.0, 6.022, -2.844], [0.0, 12.044, -1.422], [-4.015, 8.029, -1.422], [-4.015, 12.044, -1.422], [0.0, 0.0, -1.422], [0.0, 4.015, -1.422], [0.0, 8.029, -1.422], [-2.007, 12.044, 0.0], [-6.022, 8.029, 0.0], [2.007, 4.015, 0.0], [2.007, 8.029, 0.0], [-2.007, 4.015, 0.0], [-2.007, 8.029, 0.0], [-2.007, 10.037, 1.411], [-6.022, 6.022, 1.411], [-6.022, 10.037, 1.411], [2.007, 6.022, 1.411], [2.007, 10.037, 1.411], [-2.007, 6.022, 1.411], [0.0, 10.037, 2.822], [-4.015, 6.022, 2.822], [-4.015, 10.037, 2.822], [-4.015, 14.051, 2.822], [0.0, 2.007, 2.822], [0.0, 6.022, 2.822], [0.0, 12.044, 4.245], [-4.015, 8.029, 4.245], [-4.015, 12.044, 4.245], [0.0, 0.0, 4.245], [0.0, 4.015, 4.245], [0.0, 8.029, 4.245], [-1.999, 12.057, 5.67], [-6.021, 8.025, 5.681], [2.006, 3.983, 5.661], [2.002, 8.04, 5.662], [-2.01, 4.004, 5.672], [-2.006, 8.034, 5.67], [1.99, 6.009, 7.024], [-2.03, 6.018, 7.073], [-1.99, 10.05, 7.077], [-5.993, 6.024, 7.108], [-1.996, 2.002, 7.106], [-6.049, 10.023, 7.114], [-0.002, 5.949, 8.429], [-4.049, 14.041, 8.425], [-4.002, 10.065, 8.48], [0.003, 10.035, 8.508], [-3.989, 6.051, 8.543], [-0.014, 1.968, 8.563], [0.018, 7.945, 9.826], [-4.054, 12.08, 9.89], [-4.018, 15.949, 9.948], [-0.049, 4.016, 9.963], [-3.99, 8.124, 9.964], [-3.964, 4.004, 9.973], [-2.032, 12.413, 11.203], [1.952, 7.862, 11.31], [-1.916, 7.916, 11.292], [1.984, 3.927, 11.365], [-5.999, 8.008, 11.371], [-2.016, 4.061, 11.456], [2.104, 9.923, 12.678], [-6.517, 9.92, 12.783], [1.822, 5.84, 12.896], [-2.119, 6.123, 13.105], [-5.441, 6.343, 13.15], [-0.869, 8.829, 13.291], [-2.524, 11.507, 13.276], [-0.259, 1.794, 13.78], [0.685, 9.697, 14.002], [-3.737, 6.795, 14.113], [-0.82, 7.123, 14.242], [2.467, 6.954, 14.281], [-5.477, 9.745, 14.351], [-1.226, 12.568, 14.246], [-2.28, 9.802, 14.176], [-3.936, 12.189, 14.368], [1.096, 4.618, 14.282], [-1.999, 4.526, 14.47], [-6.661, 7.036, 14.471], [3.673, 8.248, 15.248], [-1.666, 2.489, 15.356], [0.918, 2.772, 15.348], [1.026, 8.052, 15.349], [-0.43, 5.191, 15.406], [-3.892, 10.275, 15.348], [-5.141, 7.956, 15.533], [-3.677, 5.051, 15.384], [-2.437, 7.952, 15.471], [-2.763, 13.34, 15.552], [-5.324, 13.234, 15.531], [-0.911, 10.875, 15.513], [-6.825, 8.96, 16.601], [-0.719, 8.969, 16.462], [-5.427, 11.344, 16.707], [-3.209, 3.357, 16.662], [1.144, 6.305, 16.604], [-2.332, 6.187, 16.749], [-0.458, 3.587, 16.839], [2.333, 8.95, 16.827], [-5.079, 6.05, 16.727], [-4.099, 14.496, 16.787], [-2.526, 11.51, 16.791], [-3.712, 9.082, 16.957], [0.709, 9.759, 18.047], [2.393, 7.116, 18.144], [-4.046, 12.6, 17.755], [-1.978, 9.811, 17.931], [-0.592, 7.105, 17.328], [1.36, 4.632, 17.822], [-5.431, 9.73, 18.109], [-3.795, 7.25, 17.86], [-1.972, 4.495, 18.082], [-0.034, 1.69, 18.17], [-6.417, 7.279, 17.843], [-4.807, 4.217, 17.801], [-1.758, 2.609, 19.085], [-0.018, -0.114, 19.28], [-2.492, 13.403, 19.075], [-1.018, 10.868, 19.456], [0.555, 7.878, 18.956], [2.672, 5.356, 19.37], [-3.84, 10.77, 19.167], [-2.312, 8.07, 19.279], [-0.365, 5.484, 18.987], [1.203, 3.014, 19.247], [-5.195, 7.937, 19.441], [-3.702, 5.48, 19.215], [-0.643, 8.977, 20.223], [1.072, 6.38, 20.288], [-5.099, 11.536, 20.602], [-3.812, 9.054, 20.531], [-1.972, 6.076, 20.303], [-0.556, 3.826, 20.296], [-6.576, 9.213, 20.432], [-5.157, 6.148, 20.605], [-3.234, 3.684, 20.244], [2.235, 8.836, 20.205], [-3.675, 14.222, 20.616], [-2.49, 11.81, 20.506], [0.748, 9.77, 21.703], [2.4, 7.319, 21.702], [-4.276, 12.87, 21.919], [-2.131, 9.591, 21.779], [-0.591, 7.164, 21.68], [0.888, 4.644, 21.644], [-5.606, 10.261, 22.003], [-3.482, 7.01, 21.689], [-1.971, 4.434, 21.768], [-0.421, 1.837, 21.585], [-6.681, 7.62, 21.698], [-0.795, 12.279, 21.751], [-2.096, 7.92, 23.111], [-0.543, 5.365, 23.039], [-7.19, 10.968, 23.027], [-4.966, 7.679, 22.995], [-3.456, 5.266, 23.066], [-1.866, 2.594, 23.032], [-8.257, 8.18, 23.007], [-2.38, 12.939, 22.898], [-0.761, 10.579, 23.091], [0.865, 8.031, 23.053], [-5.811, 13.63, 23.008], [-3.657, 10.246, 22.987]]}, "structure_relaxed_in_r2scan": {"lattice_angstrom": [[4.015, 8.029, 0.0], [-8.029, 8.029, 0.0], [-1.422, -4.667, 38.421]], "species": ["N", "N", "N", "N", "N", "N", "N", "N", "N", "N", "N", "N", "Mo", "Mo", "Mo", "Mo", "Mo", "Mo", "Mo", "Mo", "Mo", "Mo", "Mo", "Mo", "N", "N", "N", "N", "N", "N", "N", "N", "N", "N", "N", "N", "Al", "Al", "Al", "Al", "Al", "Al", "Al", "As", "As", "N", "As", "As", "As", "As", "Ga", "Ga", "Ga", "Ga", "Ga", "Ga", "As", "As", "As", "As", "As", "As", "Al", "Al", "Al", "Al", "Al", "Al", "As", "As", "As", "As", "As", "As", "Ga", "Ga", "Ga", "Ga", "Ga", "Ga", "As", "As", "As", "As", "As", "As", "Al", "Al", "Al", "Al", "Al", "Al", "As", "As", "As", "As", "As", "As", "Ga", "Ga", "Ga", "Ga", "Ga", "Ga", "As", "As", "As", "As", "As", "As", "Al", "Al", "Al", "Al", "Al", "Al", "As", "As", "As", "As", "As", "As", "Ga", "Ga", "Ga", "Ga", "Ga", "Ga", "As", "As", "As", "As", "As", "As", "Al", "Al", "Al", "Al", "Al", "Al", "Al", "N", "N", "N", "N", "N", "N", "N", "N", "N", "N", "N", "N", "Mo", "Mo", "Mo", "Mo", "Mo", "Mo", "Mo", "Mo", "Mo", "Mo", "Mo", "Mo", "N", "N", "N", "N", "N", "N", "N", "N", "N", "N", "N", "N", "Mo", "Mo", "Mo", "Mo", "Mo", "Mo", "Mo", "Mo", "Mo", "Mo", "Mo", "Mo", "N", "N", "N", "N", "N", "N", "N", "N", "N", "N", "N", "N", "Mo", "Mo", "Mo", "Mo", "Mo", "Mo", "Mo", "Mo", "Mo", "Mo", "Mo", "Mo", "N", "N", "N", "N", "N", "N", "N", "N", "N", "N", "N", "N", "Mo", "Mo", "Mo", "Mo", "Mo", "Mo", "Mo", "Mo", "Mo", "Mo", "Mo", "Mo"], "cartesian_positions_angstrom": [[-6.452, 8.679, -14.022], [-5.082, 11.424, -14.132], [-3.702, 14.029, -14.018], [-3.566, 8.918, -14.0], [-3.264, 3.646, -13.89], [-0.269, 3.884, -14.033], [2.326, 9.203, -14.035], [-0.65, 9.042, -13.979], [0.928, 6.595, -14.112], [-2.139, 11.535, -13.98], [-1.951, 6.453, -13.958], [-4.83, 6.251, -13.933], [0.068, 1.885, -12.851], [2.76, 7.07, -12.871], [1.476, 4.252, -12.762], [-2.079, 9.739, -12.557], [-6.731, 7.212, -12.619], [-5.294, 9.938, -12.751], [0.645, 9.987, -12.507], [-1.9, 4.428, -12.498], [-0.636, 7.454, -12.541], [-3.427, 7.401, -12.455], [-3.962, 12.557, -12.6], [-0.518, 12.448, -12.4], [-3.663, 10.792, -11.803], [-2.299, 13.51, -11.549], [3.877, 8.198, -11.646], [-3.12, 5.593, -11.404], [2.576, 5.448, -11.555], [-0.124, 5.218, -11.482], [-1.508, 2.692, -11.437], [1.166, 7.993, -11.446], [-0.853, 10.843, -11.25], [-6.626, 10.706, -11.354], [-5.06, 8.222, -11.472], [-1.99, 8.179, -10.992], [1.186, 6.272, -10.519], [-0.089, 3.594, -10.463], [2.461, 9.022, -10.488], [-2.335, 6.559, -9.94], [-6.294, 5.922, -9.764], [-5.664, 9.439, -10.11], [-1.594, 9.77, -9.844], [-4.381, 14.021, -8.592], [0.216, 1.297, -8.786], [0.091, 3.151, -8.728], [-3.805, 10.033, -8.61], [0.437, 9.98, -8.541], [-4.218, 6.092, -8.462], [-0.26, 6.302, -8.533], [-4.033, 12.048, -7.15], [0.043, 11.988, -7.154], [-0.029, 4.226, -7.198], [-4.028, 8.103, -7.062], [0.005, 8.178, -7.022], [-4.02, 15.809, -6.943], [-1.997, 12.036, -5.721], [-6.006, 8.031, -5.624], [1.975, 4.015, -5.723], [1.995, 8.017, -5.611], [-1.988, 4.027, -5.697], [-2.019, 8.041, -5.646], [-2.007, 10.037, -4.256], [-6.022, 6.022, -4.256], [-6.022, 10.037, -4.256], [2.007, 6.022, -4.256], [2.007, 10.037, -4.256], [-2.007, 6.022, -4.256], [0.0, 10.037, -2.844], [-4.015, 6.022, -2.844], [-4.015, 10.037, -2.844], [-4.015, 14.051, -2.844], [0.0, 2.007, -2.844], [0.0, 6.022, -2.844], [0.0, 12.044, -1.422], [-4.015, 8.029, -1.422], [-4.015, 12.044, -1.422], [0.0, 0.0, -1.422], [0.0, 4.015, -1.422], [0.0, 8.029, -1.422], [-2.007, 12.044, 0.0], [-6.022, 8.029, 0.0], [2.007, 4.015, 0.0], [2.007, 8.029, 0.0], [-2.007, 4.015, 0.0], [-2.007, 8.029, 0.0], [-2.007, 10.037, 1.411], [-6.022, 6.022, 1.411], [-6.022, 10.037, 1.411], [2.007, 6.022, 1.411], [2.007, 10.037, 1.411], [-2.007, 6.022, 1.411], [0.0, 10.037, 2.822], [-4.015, 6.022, 2.822], [-4.015, 10.037, 2.822], [-4.015, 14.051, 2.822], [0.0, 2.007, 2.822], [0.0, 6.022, 2.822], [0.0, 12.044, 4.245], [-4.015, 8.029, 4.245], [-4.015, 12.044, 4.245], [0.0, 0.0, 4.245], [0.0, 4.015, 4.245], [0.0, 8.029, 4.245], [-2.002, 12.061, 5.669], [-6.024, 8.03, 5.676], [2.006, 3.992, 5.655], [2.002, 8.051, 5.655], [-2.011, 4.015, 5.673], [-2.005, 8.034, 5.665], [1.995, 6.02, 7.014], [-2.026, 6.029, 7.079], [-1.992, 10.051, 7.068], [-6.006, 6.03, 7.105], [-1.998, 2.01, 7.103], [-6.051, 10.031, 7.103], [0.015, 5.951, 8.43], [-4.061, 14.063, 8.437], [-4.008, 10.076, 8.464], [0.001, 10.043, 8.503], [-4.0, 6.072, 8.542], [-0.013, 1.979, 8.569], [0.024, 7.951, 9.803], [-4.069, 12.083, 9.864], [-4.024, 15.975, 9.957], [-0.033, 4.023, 9.964], [-4.013, 8.148, 9.946], [-3.951, 4.019, 9.94], [-2.031, 12.487, 11.146], [1.933, 7.888, 11.333], [-1.926, 7.927, 11.25], [2.002, 3.937, 11.379], [-6.008, 8.068, 11.385], [-2.015, 4.069, 11.455], [2.093, 9.954, 12.698], [-6.458, 9.958, 12.842], [1.865, 5.857, 12.884], [-2.132, 6.154, 13.073], [-5.472, 6.399, 13.141], [-0.849, 8.89, 13.204], [-2.578, 11.616, 13.212], [-0.258, 1.823, 13.795], [0.662, 9.772, 14.036], [-3.784, 6.907, 14.088], [-0.861, 7.215, 14.159], [2.459, 6.978, 14.27], [-5.417, 9.833, 14.418], [-1.272, 12.66, 14.198], [-2.274, 9.882, 14.025], [-3.974, 12.318, 14.295], [1.085, 4.696, 14.258], [-2.054, 4.651, 14.417], [-6.674, 7.103, 14.472], [3.605, 8.301, 15.271], [-1.611, 2.546, 15.359], [0.912, 2.884, 15.33], [0.93, 7.976, 15.345], [-0.428, 5.433, 15.371], [-3.725, 10.466, 15.382], [-5.129, 8.045, 15.517], [-3.689, 5.128, 15.329], [-2.46, 8.086, 15.387], [-2.858, 13.45, 15.532], [-5.391, 13.318, 15.546], [-0.923, 10.891, 15.382], [-6.841, 9.017, 16.66], [-0.729, 9.042, 16.512], [-5.439, 11.427, 16.778], [-3.246, 3.357, 16.588], [1.096, 6.311, 16.736], [-2.442, 6.342, 16.694], [-0.434, 3.673, 16.754], [2.292, 9.005, 16.756], [-5.15, 6.144, 16.74], [-4.155, 14.57, 16.82], [-2.629, 11.684, 16.753], [-3.771, 9.108, 16.901], [0.641, 9.85, 18.107], [2.357, 7.048, 18.293], [-4.096, 12.72, 17.812], [-1.985, 10.084, 17.786], [-0.676, 7.176, 17.321], [1.362, 4.634, 17.918], [-5.439, 9.792, 18.122], [-3.914, 7.365, 17.883], [-2.099, 4.553, 17.874], [-0.074, 1.656, 18.228], [-6.443, 7.347, 17.871], [-4.697, 4.39, 17.72], [-1.681, 2.69, 19.038], [-0.089, -0.088, 19.382], [-2.518, 13.455, 19.125], [-0.874, 10.592, 19.453], [0.622, 7.959, 18.846], [2.532, 5.362, 19.514], [-3.802, 10.757, 19.149], [-2.211, 8.118, 19.063], [-0.519, 5.575, 18.896], [1.104, 2.948, 19.348], [-5.272, 7.867, 19.547], [-3.521, 5.637, 19.102], [-0.646, 8.74, 20.369], [0.765, 6.339, 20.409], [-5.012, 11.566, 20.61], [-3.8, 9.081, 20.409], [-1.879, 6.428, 20.315], [-0.693, 4.012, 20.309], [-6.572, 9.224, 20.51], [-5.044, 5.992, 20.595], [-3.387, 3.867, 20.082], [2.178, 8.942, 20.205], [-3.619, 14.247, 20.728], [-2.394, 11.83, 20.402], [0.629, 9.725, 21.821], [2.129, 7.412, 21.799], [-4.431, 12.958, 21.974], [-2.247, 9.472, 21.856], [-0.688, 7.151, 21.896], [0.693, 4.705, 21.763], [-5.71, 10.384, 22.024], [-3.524, 6.962, 21.769], [-2.114, 4.415, 21.798], [-0.564, 1.979, 21.62], [-6.882, 7.726, 21.886], [-0.99, 12.159, 21.848], [-2.196, 7.879, 23.236], [-0.67, 5.373, 23.155], [-7.29, 11.036, 23.048], [-5.078, 7.544, 22.95], [-3.581, 5.224, 23.084], [-2.005, 2.682, 23.062], [-8.494, 8.344, 23.019], [-2.554, 12.85, 22.933], [-0.867, 10.526, 23.138], [0.731, 8.095, 23.193], [-5.92, 13.706, 23.066], [-3.824, 10.182, 22.931]]}}], "notes_on_the_results": {"notes": ["at this strain the contact's ideal crystal is unstable, and distorts in the cell as it does in the bulk; the interface energy is rough, since a thin film needn't distort just as that bulk does, and each 0.03 eV an atom between them is worth about 0.3 J/m², or 33% of a typical 1 J/m²", "in its cell the two crystals have mixed, so the interface isn't abrupt: the barrier there is that of the mixed layer found, and not of the contact's own crystal and face, and the interface energy includes the heat of that reaction, as far as this thin cell and short search let it go", "the search could add or remove atoms at the chemical potentials given, as if from a reservoir, and the interface energy includes what that gained; had the two crystals been their only source, with pure elements left over or the alloy's proportions shifted, the same cells would give 0.19 J/m², or less if those elements reacted in turn", "the learned potential has this contact's own cell up to 44% from r²SCAN's, so its choice of cells is less sure", "along (001) this ordered alloy is a stack of pure planes, and the search tried only three of each face's four endings, so which parent compound's layer meets the contact, and a surplus of up to a plane, may come from that limit or from only a slight preference"]}, "run_times": ["structure search with the learned potential PET-MAD, 4 runs (178 to 237 atoms): 829 to 1,535 s each on 16 vCPUs (AMD EPYC).", "r²SCAN relaxation in our DFT code (237 atoms): 1,727 s on 16 vCPUs (AMD EPYC).", "r²SCAN single point in our DFT code (237 atoms): 495 s on 60 vCPUs (AMD EPYC).", "relaxation of the strained bulk contact with the learned potential PET-MAD (2 atoms): 20 s on 4 vCPUs (AMD EPYC).", "relaxations of a shaken bulk supercell with the learned potential PET-MAD (96 atoms): 96 s on 16 vCPUs (Intel Xeon).", "r²SCAN relaxation of a bulk supercell of the contact in our DFT code (96 atoms): 290 s on 16 vCPUs (AMD EPYC).", "r²SCAN single point of a bulk supercell of the contact in our DFT code, 2 runs (96 atoms): 38 to 356 s each on 16 vCPUs (AMD EPYC, Intel Xeon).", "r²SCAN single points of the bulk references in our DFT code (2 atoms): 6 s on 16 vCPUs (AMD EPYC)."]}